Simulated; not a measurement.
{"formula": "CoPt3", "space_group": "P-6m2", "property": "plasma frequency and Fermi velocity", "method": {"name": "r²SCAN", "program": "The DFT code and BoltzTraP2 26.3.1", "known_error": "In our tests on 28 metals, its plasma frequencies missed the measured ones by 13% in the median and were mostly too high, most of all in the magnets Fe and FeSn, at 1.7 and 2.6 times the measured."}, "notes": ["BoltzTraP2 interpolated the bands from 305 irreducible k-points. The sums over the Fermi surface are at 300 K, without spin–orbit coupling. The plasma frequency is Drude's, unscreened. All electrons are taken to have one mean free path λ, which isn't calculated. Correlations that make electrons heavier are left out.", "These are the figures of the magnetic order that is given, and can change much with that order.", "The remaining notes are on the crystal's structure and ground state.", "r²SCAN puts the magnetic metals Cr, Fe and Co too low in energy beside many of their compounds, so one that has been made can seem unstable, most of all where that element is among its competing phases.", "r²SCAN can give a metal moments that are too large, or that the real one lacks, and can choose the wrong order."], "values": {"plasma_frequency_eV": 7.08, "rms_fermi_velocity_1e5_m_per_s": 5.24, "resistivity_times_mean_free_path_1e-16_ohm_m2": 6.31, "lowest_plasma_frequency_eV": 5.31, "highest_plasma_frequency_eV": 7.81, "resistivity_times_mean_free_path_along_best_axis_1e-16_ohm_m2": 5.33, "resistivity_times_mean_free_path_along_worst_axis_1e-16_ohm_m2": 9.94, "spin_polarisation_of_current_percent": 9}, "structure": {"cell": {"a": 2.728, "c": 8.988}, "sites": [["Co", "1a", 0, 0, 0], ["Pt", "1b", 0, 0, 0.5], ["Pt", "2h", "1/3", "2/3", 0.2299]], "relaxed_in": "r²SCAN", "starting_structure": "a calculated one from the Alexandria database"}, "ground_state": {"method": "r²SCAN", "program": "dft", "energy_above_hull_meV_per_atom": 77, "magnetic_order": "ferromagnetic"}, "notes_on_the_results": {"notes": ["The plasma frequency is 7.81 eV in the ab plane and 5.31 along c, with a root mean square of 7.08.", "The resistivity times λ is 5.33 × 10⁻¹⁶ Ω m² in the ab plane and 9.94 along c, with a harmonic mean of 6.31.", "The mean plasma frequency is 5.22 eV for the majority spin and 4.78 eV for the minority spin, which add in squares. In these sums the two spins have 0.24 and 0.77 states per eV and atom, with root-mean-square velocities of 7.93 and 4.05 × 10⁵ m/s. With one relaxation time, the current's spin polarisation is 9%, in favour of the majority spin.", "The remaining notes are on the crystal's structure and ground state.", "The crystal lies 77 meV per atom above another structure of this formula, a measured one (COD 1524398) in space group Pm-3m."]}, "run_times": {"this_property": ["r²SCAN single point with band energies (4 atoms, 4,608 k-points, bands at 132 k-points, spin-polarised): 67 s on 4 vCPUs (Intel Xeon).", "r²SCAN single point with band energies, 2 runs (4 atoms, 4,608 k-points, spin-polarised): 40 s (bands at 305 k-points) and 45 s (bands at 320 k-points) on 16 vCPUs (Intel Xeon).", "BoltzTraP2, band interpolation and Boltzmann transport, 2 runs (4 atoms, 15 bands): 21 s (305 irreducible k-points) and 24 s (132 irreducible k-points) on 4 vCPUs (AMD EPYC).", "Together these used 30 vCPU-minutes."]}}